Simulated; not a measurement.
{"formula": "Hg4CdTe5", "space_group": "P3m1", "property": "dielectric response", "method": {"name": "r²SCAN perturbation theory for the field, and r²SCAN+rVV10 finite displacements for the vibrations, at 0 K", "program": "dft", "known_error": "In our tests against measurements, in r²SCAN, electronic permittivities were typically 5% off (81 crystals)."}, "notes": ["HSE06, or a U, can also open a gap in a crystal that is really a metal, and an insulator's response then doesn't apply to it."], "caution": "The crystal's structure or ground state is in some doubt; see the notes after the results.", "structure": {"cell": {"a": 4.606, "c": 37.833}, "sites": [["Hg", "1a", 0, 0, 0], ["Hg", "1a", 0, 0, 0.1999], ["Hg", "1a", 0, 0, 0.3996], ["Hg", "1a", 0, 0, 0.5996], ["Hg", "1a", 0, 0, 0.7998], ["Hg", "1b", "1/3", "2/3", 0.4995], ["Hg", "1b", "1/3", "2/3", 0.6997], ["Hg", "1b", "1/3", "2/3", 0.8999], ["Cd", "1b", "1/3", "2/3", 0.0997], ["Cd", "1b", "1/3", "2/3", 0.2994], ["Te", "1a", 0, 0, 0.0749], ["Te", "1a", 0, 0, 0.2747], ["Te", "1a", 0, 0, 0.4744], ["Te", "1a", 0, 0, 0.6745], ["Te", "1a", 0, 0, 0.8746], ["Te", "1b", "1/3", "2/3", 0.1745], ["Te", "1b", "1/3", "2/3", 0.3743], ["Te", "1b", "1/3", "2/3", 0.5744], ["Te", "1b", "1/3", "2/3", 0.7745], ["Te", "1b", "1/3", "2/3", 0.9747]], "relaxed_in": "r²SCAN+rVV10", "starting_structure": "a calculated one from the Alexandria database"}, "values": {"static_permittivity": null, "electronic_permittivity": null, "ionic_permittivity": null, "refractive_index": null, "principal_refractive_indices": null, "birefringence": null, "reflectance_below_the_gap": null, "electronic_polarisability_Å3_per_formula_unit": null, "static_permittivity_tensor": null, "electronic_permittivity_tensor": null, "born_charges_e": null, "infrared_active_frequencies_cm-1": null, "permittivity_that_each_adds": null, "other_optical_frequencies_cm-1": null, "highest_polar_longitudinal_frequency_cm-1": null}, "ground_state": {"method": "r²SCAN+rVV10", "program": "dft", "energy_above_hull_meV_per_atom": 8, "magnetic_order": "none"}, "notes_on_the_results": {"notes": ["No permittivity is given. In r²SCAN+rVV10 the crystal has no gap, so it screens a steady field completely.", "The crystal has no gap in r²SCAN+rVV10, and a separate run found one of 0.18 eV in HSE06. Band gap in HSE06, with spin–orbit coupling: none, or under 0.05 eV, against 0.18 eV without it.", "The remaining notes are on the crystal's structure and ground state.", "The ground state's bands, in r²SCAN+rVV10, touch or overlap only slightly, and that functional can close a real gap."]}}